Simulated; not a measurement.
{"series": "A free film of a compound in the phase polar orthorhombic (Pca2₁) with (011) faces, 8 layers of cations thick, at +1.5% biaxial strain, bare", "what_changes": "the compound", "about": "These values are gathered from the members' own records, and the series may have further members that aren't given here. A pair of members is compared in the methods that have both. The methods disagree on it if two put it in opposite orders, each by more than any stated margin, and it's otherwise too close to tell if one is within that margin. Signs are counted likewise. A percentage is null where the mean size is within the margin. Agreement between methods doesn't show that they're right.", "quantities": [{"quantity": "the film's energy over the compound's usual crystal, in meV per cation", "methods_and_checks": ["Single points, in VASP unless another code is named, on r²SCAN+rVV10 structures that the learned potential PET-MAD searched, at 0 K with static nuclei. One-shot HSE06 is HSE06's energy and levels on r²SCAN+rVV10's orbitals, without self-consistency. r²SCAN+rVV10's bare surface energies, as means over Wulff shapes, against 17 measured on oxides, nearly all by calorimetry on powders: 28% off on average (our mark is 25%), and 7 are too large in size; the changes between them are 79% off (mark 50%), and 37 of 49 go the right way. This missed our marks. The measurements disagree too: monoclinic ZrO2 has 3.45 J/m² by its heat of solution (Radha et al., 2009), and 1.93 by that of adsorbing water (Drazin and Castro, 2015). r²SCAN+rVV10's shifts of the outer atoms, against 18 from diffraction on TiO2, Al2O3, MgO and ZnO: 64% off on average (our mark is 40%), and 12 are too large in size; 16 of 18 have the right sign. This missed our marks. A search with twice the effort, from another seed, found a lower form, by over 0.02 J/m², in 0 of 40 bare films that keep their phase. The largest gain was 0.00 J/m², or 0% of their mean surface energy. The records give the forms so found, but a film with no such start may have missed as much."], "members": [{"member": "HfO2", "note": "A film that we count as having left this phase is 0.28 J/m² lower in r²SCAN+rVV10. Its faces have over 11 μC/cm² of uncancelled charge. Any faces with which it leaves its phase are passed over, so its faces needn't be those that it has at other thicknesses.", "r²SCAN+rVV10": 685.8, "r²SCAN": 617.8, "PBEsol": 582.9, "LDA": 655.8, "one-shot HSE06": 584.2, "HSE06": 582.6}, {"member": "ZrO2", "note": "It has left its phase, as it was cut.", "r²SCAN+rVV10": 530.8, "r²SCAN": 460.4, "PBEsol": 438.1, "LDA": 517.4, "one-shot HSE06": 440.1, "HSE06": 438.5}, {"member": "Hf0.5Zr0.5O2", "note": "A film that we count as having left this phase is 0.42 J/m² lower in r²SCAN+rVV10. Its faces have over 11 μC/cm² of uncancelled charge. Any faces with which it leaves its phase are passed over, so its faces needn't be those that it has at other thicknesses.", "r²SCAN+rVV10": 693.6, "r²SCAN": 627.7, "PBEsol": 602.6, "LDA": 681.0, "one-shot HSE06": 602.7, "HSE06": 601.2}], "agreement": {"margin": 3.0, "all methods": {"on_each_member's_sign": {"agree": 3, "disagree": 0}, "on_each_pair's_order": {"agree": 3, "disagree": 0}}, "r²SCAN against r²SCAN+rVV10": {"on_each_member's_sign": {"agree": 3, "disagree": 0}, "on_each_pair's_order": {"agree": 3, "disagree": 0}, "mean_difference": -68.1, "mean_absolute_difference_as_percent_of_the_mean_size": 10.7, "mean_absolute_difference_in_changes_between_members_as_percent_of_their_mean_size": 2.8}, "PBEsol against r²SCAN+rVV10": {"on_each_member's_sign": {"agree": 3, "disagree": 0}, "on_each_pair's_order": {"agree": 3, "disagree": 0}, "mean_difference": -95.5, "mean_absolute_difference_as_percent_of_the_mean_size": 15.0, "mean_absolute_difference_in_changes_between_members_as_percent_of_their_mean_size": 7.3}, "LDA against r²SCAN+rVV10": {"on_each_member's_sign": {"agree": 3, "disagree": 0}, "on_each_pair's_order": {"agree": 3, "disagree": 0}, "mean_difference": -18.7, "mean_absolute_difference_as_percent_of_the_mean_size": 2.9, "mean_absolute_difference_in_changes_between_members_as_percent_of_their_mean_size": 10.7}, "one-shot HSE06 against r²SCAN+rVV10": {"on_each_member's_sign": {"agree": 3, "disagree": 0}, "on_each_pair's_order": {"agree": 3, "disagree": 0}, "mean_difference": -94.4, "mean_absolute_difference_as_percent_of_the_mean_size": 14.8, "mean_absolute_difference_in_changes_between_members_as_percent_of_their_mean_size": 6.7}, "HSE06 against r²SCAN+rVV10": {"on_each_member's_sign": {"agree": 3, "disagree": 0}, "on_each_pair's_order": {"agree": 3, "disagree": 0}, "mean_difference": -96.0, "mean_absolute_difference_as_percent_of_the_mean_size": 15.1, "mean_absolute_difference_in_changes_between_members_as_percent_of_their_mean_size": 6.7}}}, {"quantity": "the film's gap, in eV", "methods_and_checks": ["Single points, in VASP unless another code is named, on r²SCAN+rVV10 structures that the learned potential PET-MAD searched, at 0 K with static nuclei. One-shot HSE06 is HSE06's energy and levels on r²SCAN+rVV10's orbitals, without self-consistency. The crystals' ionisation energies in HSE06, one-shot or self-consistent, against 9 from photoemission on oxides and GaN: 7% off on average (our mark is 10%), and 3 are too large in size; the changes between them are 71% off (mark 50%), and 24 of 27 go the right way. This missed our marks. A search with twice the effort, from another seed, found a lower form, by over 0.02 J/m², in 0 of 40 bare films that keep their phase. The largest gain was 0.00 J/m², or 0% of their mean surface energy. The records give the forms so found, but a film with no such start may have missed as much. One-shot gaps are wider than self-consistent ones by 10% in TiO2, 32% in CeO2, and within 5% of them in our other compounds that had both."], "members": [{"member": "HfO2", "note": "A film that we count as having left this phase is 0.28 J/m² lower in r²SCAN+rVV10. Its faces have over 11 μC/cm² of uncancelled charge. Any faces with which it leaves its phase are passed over, so its faces needn't be those that it has at other thicknesses.", "r²SCAN+rVV10": 2.88, "one-shot HSE06": 3.91, "HSE06": 3.68}, {"member": "ZrO2", "note": "It has left its phase, as it was cut.", "r²SCAN+rVV10": 4.23, "one-shot HSE06": 5.42, "HSE06": 5.31}, {"member": "Hf0.5Zr0.5O2", "note": "A film that we count as having left this phase is 0.42 J/m² lower in r²SCAN+rVV10. Its faces have over 11 μC/cm² of uncancelled charge. Any faces with which it leaves its phase are passed over, so its faces needn't be those that it has at other thicknesses.", "r²SCAN+rVV10": 2.91, "one-shot HSE06": 4.07, "HSE06": 3.78}], "agreement": {"margin": 0.05, "all methods": {"on_each_member's_sign": {"agree": 3, "disagree": 0}, "on_each_pair's_order": {"agree": 2, "disagree": 0, "too_close_to_tell": 1}}, "one-shot HSE06 against r²SCAN+rVV10": {"on_each_member's_sign": {"agree": 3, "disagree": 0}, "on_each_pair's_order": {"agree": 2, "disagree": 0, "too_close_to_tell": 1}, "mean_difference": 1.13, "mean_absolute_difference_as_percent_of_the_mean_size": 33.7, "mean_absolute_difference_in_changes_between_members_as_percent_of_their_mean_size": 11.9}, "HSE06 against r²SCAN+rVV10": {"on_each_member's_sign": {"agree": 3, "disagree": 0}, "on_each_pair's_order": {"agree": 2, "disagree": 0, "too_close_to_tell": 1}, "mean_difference": 0.917, "mean_absolute_difference_as_percent_of_the_mean_size": 27.4, "mean_absolute_difference_in_changes_between_members_as_percent_of_their_mean_size": 20.7}}}, {"quantity": "the vacuum's level beside the polarisation's negative face, over that beside its positive one, in eV", "methods_and_checks": ["Single points, in VASP unless another code is named, on r²SCAN+rVV10 structures that the learned potential PET-MAD searched, at 0 K with static nuclei. One-shot HSE06 is HSE06's energy and levels on r²SCAN+rVV10's orbitals, without self-consistency. It hasn't been checked against measurements. A search with twice the effort, from another seed, found a lower form, by over 0.02 J/m², in 0 of 40 bare films that keep their phase. The largest gain was 0.00 J/m², or 0% of their mean surface energy. The records give the forms so found, but a film with no such start may have missed as much."], "members": [{"member": "HfO2", "note": "A film that we count as having left this phase is 0.28 J/m² lower in r²SCAN+rVV10. Its faces have over 11 μC/cm² of uncancelled charge. Any faces with which it leaves its phase are passed over, so its faces needn't be those that it has at other thicknesses.", "r²SCAN+rVV10": 1.72, "r²SCAN": 1.72, "PBEsol": 1.56, "LDA": 1.55}, {"member": "ZrO2", "note": "It has left its phase, as it was cut.", "r²SCAN+rVV10": -0.01, "r²SCAN": -0.01, "PBEsol": -0.01, "LDA": -0.01}, {"member": "Hf0.5Zr0.5O2", "note": "A film that we count as having left this phase is 0.42 J/m² lower in r²SCAN+rVV10. Its faces have over 11 μC/cm² of uncancelled charge. Any faces with which it leaves its phase are passed over, so its faces needn't be those that it has at other thicknesses.", "r²SCAN+rVV10": 1.64, "r²SCAN": 1.64, "PBEsol": 1.48, "LDA": 1.48}], "agreement": {"margin": 0.05, "all methods": {"on_each_member's_sign": {"agree": 2, "disagree": 0, "too_close_to_tell": 1}, "on_each_pair's_order": {"agree": 3, "disagree": 0}}, "r²SCAN against r²SCAN+rVV10": {"on_each_member's_sign": {"agree": 2, "disagree": 0, "too_close_to_tell": 1}, "on_each_pair's_order": {"agree": 3, "disagree": 0}, "mean_difference": 0.0, "mean_absolute_difference_as_percent_of_the_mean_size": 0.0, "mean_absolute_difference_in_changes_between_members_as_percent_of_their_mean_size": 0.0}, "PBEsol against r²SCAN+rVV10": {"on_each_member's_sign": {"agree": 2, "disagree": 0, "too_close_to_tell": 1}, "on_each_pair's_order": {"agree": 3, "disagree": 0}, "mean_difference": -0.107, "mean_absolute_difference_as_percent_of_the_mean_size": 9.5, "mean_absolute_difference_in_changes_between_members_as_percent_of_their_mean_size": 9.2}, "LDA against r²SCAN+rVV10": {"on_each_member's_sign": {"agree": 2, "disagree": 0, "too_close_to_tell": 1}, "on_each_pair's_order": {"agree": 3, "disagree": 0}, "mean_difference": -0.11, "mean_absolute_difference_as_percent_of_the_mean_size": 9.8, "mean_absolute_difference_in_changes_between_members_as_percent_of_their_mean_size": 9.8}}}, {"quantity": "the polar shift in the film's middle, as a percentage of the crystal's", "methods_and_checks": ["Single points, in VASP unless another code is named, on r²SCAN+rVV10 structures that the learned potential PET-MAD searched, at 0 K with static nuclei. One-shot HSE06 is HSE06's energy and levels on r²SCAN+rVV10's orbitals, without self-consistency. It hasn't been checked against measurements. A search with twice the effort, from another seed, found a lower form, by over 0.02 J/m², in 0 of 40 bare films that keep their phase. The largest gain was 0.00 J/m², or 0% of their mean surface energy. The records give the forms so found, but a film with no such start may have missed as much."], "members": [{"member": "HfO2", "note": "A film that we count as having left this phase is 0.28 J/m² lower in r²SCAN+rVV10. Its faces have over 11 μC/cm² of uncancelled charge. Any faces with which it leaves its phase are passed over, so its faces needn't be those that it has at other thicknesses.", "r²SCAN+rVV10": 40.0}, {"member": "ZrO2", "note": "It has left its phase, as it was cut."}, {"member": "Hf0.5Zr0.5O2", "note": "A film that we count as having left this phase is 0.42 J/m² lower in r²SCAN+rVV10. Its faces have over 11 μC/cm² of uncancelled charge. Any faces with which it leaves its phase are passed over, so its faces needn't be those that it has at other thicknesses.", "r²SCAN+rVV10": 76.0}]}]}